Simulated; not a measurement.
{"formula": "ScAg", "space_group": "Pm-3m", "property": "a structure, formation energy and energy above competing phases from up to four learned potentials", "method": {"name": "a look by learned potentials, starting from the crystal as relaxed in r²SCAN", "program": "UPET 0.3.1; MACE 0.3.16; ASE 3.30", "run_in": "the learned potential PET-MAD", "as_run": ["Learned potentials relaxed the crystal again, with its symmetry kept, so the structure and all values here come from their relaxations and not from DFT's. They give no moments and no gap. This is PET-MAD's structure."], "in_general": "Up to four learned potentials, and not DFT, relax the crystal, its elements and its likeliest competing phases: PET-MAD 1.6 and PET-OMATPES, which learned r²SCAN, and PET-OMat and MACE-MPA-0, which learned PBE. The first that suits it gives the values. None has dispersion or tells magnetic orders apart. For nine in ten dense, nonmagnetic crystals, volume was within 1% of r²SCAN's, and energy above competing phases within 25 meV per atom. ASE relaxes each structure, and our own scripts compare their energies. A gas is taken as a solid, with a fixed correction to r²SCAN's gas in the potentials that learned that functional."}, "notes": ["potential | learned from | space group | volume (Å³ per atom) | formation energy (eV per atom) | height above the lowest mixture (meV per atom)", "Fixed settings of the potentials' relaxations of a crystal and its competing phases, unless a run says otherwise: BFGS moves the atoms and the cell together, in steps of up to 0.15 Å, until the forces are under 0.003 eV/Å or ten energies in a row lie within 0.04 meV per atom. It stops after 300 steps, or fewer in a cell of over 20 atoms, and has then settled only if its energy moved by under 2 meV per atom in the last fifth of those steps."], "values": {"volume_in_a_learned_potential_at_its_own_relaxed_structure_in_Å³_per_atom": 20.04, "formation_energy_in_a_learned_potential_at_its_own_relaxed_structures_in_eV_per_atom": -0.271, "energy_above_competing_phases_in_a_learned_potential_at_its_own_relaxed_structures_in_meV_per_atom": -23}, "structure": {"cell": {"a": 3.415}, "sites": [["Sc", "1a", 0, 0, 0], ["Ag", "1b", 0.5, 0.5, 0.5]], "relaxed_in": "r²SCAN", "starting_structure": "a measured one from the Crystallography Open Database"}, "notes_on_the_results": {"notes": ["Learned potentials relaxed the crystal again, with its symmetry kept, so the structure and all values here come from their relaxations and not from DFT's. They give no moments and no gap. This is PET-MAD's structure.", "Relaxed ScAg: space group Pm-3m, 2 atoms in the primitive cell, 20.04 Å³ per atom, 6.33 g/cm³", "{\"group\": \"Pm-3m\", \"cell\": {\"a\": 3.422}, \"sites\": [[\"Sc\", \"1a\", 0, 0, 0], [\"Ag\", \"1b\", 0.5, 0.5, 0.5]]}", "Neighbours: Sc has 8 Ag at 2.96 Å and 6 Sc at 3.42 Å. Ag has 8 Sc at 2.96 Å and 6 Ag at 3.42 Å.", "PET-MAD | r²SCAN | Pm-3m | 20.04 | −0.271 | −23", "PET-OMATPES | r²SCAN | Pm-3m | 20.01 | −0.267 | −17", "PET-OMat | PBE | Pm-3m | 20.30 | −0.285 | −29", "MACE-MPA-0 | PBE | Pm-3m | 20.43 | −0.286 | −38", "Each potential's energies are on its own scale. It relaxed the elements too, and the listed phases that were likeliest to compete: 7 compounds of other formulas. In PET-MAD the energy above these competing phases is −23 meV per atom, which is the height above the mixture.", "In PET-MAD, the lowest mixture is 62% Sc₂Ag₃ (from Alexandria, space group I4/mmm) and 38% Sc₂Ag (from Alexandria, space group Fd-3m), by atoms. In PET-OMATPES and PET-OMat, it is 50% Sc₂Ag (from Alexandria, space group Fd-3m) and 50% ScAg₂ (from the Materials Project, space group I4/mmm), by atoms. In MACE-MPA-0, it is 50% Sc₂Ag₃ (from Alexandria, space group I4/mmm) and 50% Sc₃Ag₂ (from Alexandria, space group P4/mmm), by atoms.", "Relaxing the crystal took 2 steps in PET-MAD, 2 steps in PET-OMATPES (from PET-MAD's result), 2 steps in PET-OMat and 2 steps in MACE-MPA-0."]}, "run_times": {"this_calculation": ["The learned potentials MACE-MPA-0, PET-MAD, PET-OMat and PET-OMATPES, relaxation in each, 12 runs: from 10 s to 26 s (both of those: 2 atoms) on 4 vCPUs, summing to 4.0 min."]}}